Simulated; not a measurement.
{"formula": "Rb4AuBr7", "space_group": "C2/m", "property": "plasma frequency and Fermi velocity", "method": {"name": "r²SCAN+rVV10", "program": "The DFT code and BoltzTraP2 26.3.1", "known_error": "In our tests on 28 metals, its plasma frequencies missed the measured ones by 13% in the median and were mostly too high, most of all in the magnets Fe and FeSn, at 1.7 and 2.6 times the measured."}, "caution": "Some of these results are doubtful; see the notes after them.", "values": {"plasma_frequency_eV": null, "rms_fermi_velocity_1e5_m_per_s": null, "resistivity_times_mean_free_path_1e-16_ohm_m2": null}, "structure": {"cell": {"a": 16.941, "b": 5.493, "c": 11.055, "beta": 119.06}, "sites": [["Rb", "4i", 0.2802, 0, 0.7019], ["Rb", "4i", 0.4472, 0, 0.2617], ["Au", "2a", 0, 0, 0], ["Br", "2b", 0, 0.5, 0], ["Br", "4i", 0.0702, 0, 0.2523], ["Br", "4i", 0.2387, 0, 0.9892], ["Br", "4i", 0.3472, 0, 0.4527]], "relaxed_in": "r²SCAN+rVV10", "starting_structure": "a calculated one from the Alexandria database"}, "ground_state": {"method": "r²SCAN+rVV10", "program": "dft", "energy_above_hull_meV_per_atom": 69, "magnetic_order": "none"}, "notes_on_the_results": {"notes": ["The sums over the Fermi surface are at 300 K, without spin–orbit coupling. The plasma frequency is Drude's, unscreened. All electrons are taken to have one mean free path λ, which isn't calculated. Correlations that make electrons heavier are left out. The figures below failed a check, so they are only a guide, and aren't given as values.", "The plasma frequency is 2.99 eV along b, 0.30 at 4° from the normal to the ab plane and 0.16 at 4° from a, with a root mean square of 1.74. The root-mean-square velocity is 7.40 × 10⁵ m/s. On their own k-mesh, these sums have 0.079 states per eV and atom at the Fermi level.", "The resistivity times λ is 48.1 × 10⁻¹⁶ Ω m² along b, 1800 at 4° from the normal to the ab plane and 5600 at 4° from a, with a harmonic mean of 139. A product of over 999 isn't given as a value, since it is only rough, and the k-mesh's noise can make it far too low.", "These figures aren't settled: between the two densest k-meshes that were used, the lowest, the middle and the highest plasma frequency differ by 0.08, 0.10 and 0.73 eV, and their root mean square by 25%.", "A plasma frequency under 0.2 eV may be mostly the k-mesh's noise.", "These figures fail our check of the slopes at some points, where the interpolated ones are about 19% too shallow.", "The remaining notes are on the crystal's structure and ground state.", "The ground state's bands, in r²SCAN+rVV10, touch or overlap only slightly, and that functional can close a real gap."]}, "run_times": {"this_property": ["r²SCAN+rVV10 single point with band energies, 27 runs (12 atoms, 54 k-points): from 14 s (bands at 352 k-points) to 2.3 min (bands at 1,572 k-points) on 16 vCPUs, summing to 28 min.", "BoltzTraP2, band interpolation and Boltzmann transport, 5 runs (12 atoms, 2 bands): from 3 s (55 irreducible k-points) to 56 s (2,678 irreducible k-points) on 4 vCPUs (AMD EPYC), summing to 75 s.", "BoltzTraP2, band interpolation and Boltzmann transport, 2 runs (12 atoms, 2 bands): 2.0 min (7,465 irreducible k-points) and 16 min (15,721 irreducible k-points) on 32 vCPUs.", "Together these used 17 vCPU-hours."]}}